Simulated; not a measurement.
{"formula": "Sr2EuUO6", "space_group": "P2_1/c", "property": "a calculation that gave no result", "of": {"calculation": "the analysis of the Fermi level", "settings": {"has_empty_d": true}}, "method": {"name": "the analysis of the Fermi level, for the crystal as relaxed in r²SCAN", "program": "dft"}, "notes": ["The remaining notes are on the crystal's structure and ground state.", "r²SCAN can make the volume of a compound of divalent Eu 5% too small. It also binds trivalent Eu too weakly, by about 0.6 eV for each Eu atom beyond its usual error, in our test against measurement.", "A partly filled 5f shell has several states in r²SCAN, and a calculation can end in one that is up to 0.1 eV per atom above the lowest, with another gap and another ranking of the magnetic orders.", "The ground state's moments on uranium are the spins alone, without the orbital moments that spin–orbit coupling brings. The real moments on uranium, and their order, may be quite different, or they may vanish.", "r²SCAN can give a metal moments that are too large, or that the real one lacks, and can choose the wrong order."], "caution": "The crystal's structure or ground state is in some doubt; see the notes after the results.", "structure": {"cell": {"a": 5.993, "b": 6.157, "c": 10.448, "beta": 125}, "sites": [["Sr", "4e", 0.2344, 0.0478, 0.7477], ["Eu", "2a", 0, 0, 0], ["U", "2d", 0.5, 0, 0.5], ["O", "4e", 0.1621, 0.1884, 0.4476], ["O", "4e", 0.2487, 0.7166, 0.4354], ["O", "4e", 0.3733, 0.0484, 0.2645]], "relaxed_in": "r²SCAN", "starting_structure": "a guess, made by putting other elements into another crystal's structure, and relaxing or resizing it with learned potentials"}, "ground_state": {"method": "r²SCAN", "program": "dft", "energy_above_hull_meV_per_atom": 0, "magnetic_order": "antiferromagnetic", "kind_of_order_is_decided_in_this_method": false}, "notes_on_the_results": {"notes": ["The DFT code has no result, since this run didn't finish.", "The remaining notes are on the crystal's structure and ground state.", "Its Eu has a moment of about 6 μB, which marks it as trivalent, or nearly so. The real trivalent ion has no moment in its ground state, since its orbital moment, which is left out here, cancels its spin. r²SCAN also puts its one empty majority-spin 4f level at or just above the Fermi level, which closes any real gap or makes it far too narrow.", "The magnetic order is undecided, since the lowest states are too close to rank with confidence.", "r²SCAN puts europium's filled 4f states too high, which often closes a gap. In that functional the crystal's electrons nearly fill whole bands, so the real one may well be a semiconductor. r²SCAN puts the filled 5f levels of uranium too high and the empty ones too low, which can close a gap. Such salts are usually insulators, so the real crystal may well have a gap."]}, "run_times": {"this_calculation": ["r²SCAN single point with density of states (40 atoms, 108 k-points, 484-point k-mesh for the density of states, spin-polarised): 31 min on 32 vCPUs (AMD EPYC).", "r²SCAN single point with density of states, with its SCF unconverged, 2 runs (40 atoms, 324 k-points, 484-point k-mesh for the density of states, spin-polarised): 80 min to 2.6 h each on 16 vCPUs (Intel Xeon).", "r²SCAN single point with density of states, out of memory (40 atoms, 324 k-points, 484-point k-mesh for the density of states, spin-polarised): 3 s on 32 vCPUs (AMD EPYC).", "Together these used 79 vCPU-hours."]}}